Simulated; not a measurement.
{"formula": "Ni2NbBO6", "space_group": "Pnma", "property": "effective masses", "method": {"name": "r²SCAN+U without spin–orbit coupling or phonons, as the bare bands' conductivity masses, averaged over each edge's carriers at 300 K", "program": "The DFT code and BoltzTraP2 26.3.1"}, "notes": ["A carrier's mass is the harmonic mean over directions.", "The distance to the next band is the least at one k-point, among the states within 0.1 eV of the edge.", "The moments are held in their order, which a real crystal may have lost at 300 K. Another order, even of nearly the same energy, can halve or double a heavy mass.", "Values are capped at 50 mₑ. A heavier mass is only rough, and the interpolation's noise can make it far too light.", "These masses can depend strongly on the U, and with the same U two codes differed by a quarter in one of our tests. Real carriers in such a crystal may hop as small polarons, which are left out.", "Coordinates of k are in the reciprocal axes of the conventional cell.", "The remaining notes are on the crystal's structure and ground state.", "In our tests on oxides of divalent Mn or Ni, the gap in r²SCAN with a U was mostly too narrow, by up to 1.8 eV.", "r²SCAN+U can choose the wrong magnetic order, or give one to a crystal that really has none."], "caution": "Some of these results are doubtful; see the notes after them.", "structure": {"cell": {"a": 10.091, "b": 8.633, "c": 4.496}, "sites": [["Ni", "8d", 0.1354, 0.0701, 0.0207], ["Nb", "4c", 0.4195, 0.25, 0.0251], ["B", "4c", 0.2261, 0.25, 0.5909], ["O", "4c", 0.0844, 0.25, 0.7168], ["O", "4c", 0.2271, 0.25, 0.2721], ["O", "8d", 0.0393, 0.5836, 0.7587], ["O", "8d", 0.2081, 0.6158, 0.2404]], "relaxed_in": "r²SCAN+U (U = 2.4 eV on Ni)", "starting_structure": "a measured one from the Crystallography Open Database"}, "values": {"electron_mass_mₑ": 9.6, "electron_masses_by_direction_mₑ": {"along c": 4.7, "along b": 12, "along a": "over 50"}, "electron_density_of_states_mass_mₑ": 12, "effective_density_of_conduction_states_at_300_K_per_cm3": 1.1e+21, "conduction_bottom_at": "near k = (0.42, 0.42, 0)", "distance_to_the_next_conduction_band_of_its_spin_eV": 0.0, "hole_mass_mₑ": 4.6, "hole_masses_by_direction_mₑ": {"along c": 3.2, "along a": 3.6, "along b": 16}, "hole_density_of_states_mass_mₑ": 6.0, "effective_density_of_valence_states_at_300_K_per_cm3": 3.7e+20, "valence_top_at": "near k = (0.26, 0.41, 0)", "distance_to_the_next_valence_band_of_its_spin_eV": 0.0}, "ground_state": {"method": "r²SCAN+U", "program": "dft", "energy_above_hull_meV_per_atom": 0, "magnetic_order": "antiferromagnetic"}, "notes_on_the_results": {"notes": ["The conduction band comes within 0.02 eV of its bottom at a point near k = (0.26, 0.41, 0) too.", "Electrons, whose edge lies at a point near k = (0.42, 0.42, 0): 4.73 mₑ along c, 12.2 along b and 51 along a, with a harmonic mean of 9.60. Their band comes within 0.02 eV of that edge at a point near k = (0.26, 0.41, 0), where the gap counts as direct. Their density-of-states mass, with all bands and valleys, is 12.2 mₑ. At the edge's own wavevector, the next band of its spin lies 0.02 eV higher. Among the states within 0.1 eV of the edge, that vertical distance falls to zero."], "on_the_method": {"known_error": "We have no test on magnets or on bands as narrow as its electrons' and holes', whose masses depend strongly on the functional and the U, and whose real carriers often hop as small polarons."}}, "run_times": {"this_property": ["r²SCAN+U single point with band energies, 11 runs (40 atoms, 108 k-points, spin-polarised): from 28 s (bands at 2 k-points) to 2.0 min (bands at 160 k-points) on 16 vCPUs (AMD EPYC), summing to 14 min.", "BoltzTraP2, band interpolation and Boltzmann transport (40 atoms, 30 bands, 562 irreducible k-points): 58 s on 4 vCPUs (AMD EPYC).", "Together these used 3.9 vCPU-hours."]}}